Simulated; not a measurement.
{"series": "RhCl(CO)* → RhCl* + CO* on MnP-type RhSi(011)", "what_changes": "the layer that covers the face", "about": "These values are gathered from the members' own records, and the series may have further members that aren't given here. A pair of members is compared in the methods that have both. The methods disagree on it if two put it in opposite orders, each by more than any stated margin, and it's otherwise too close to tell if one is within that margin. Signs are counted likewise. A percentage is null where the mean size is within the margin. Agreement between methods doesn't show that they're right.", "quantities": [{"quantity": "the top above the reactants, in eV", "methods_and_checks": ["Plane-wave PAW DFT. rev-vdW-DF2 made the structures and vibrations, from starts that learned potentials proposed, and r²SCAN+rVV10, optB88-vdW and RPBE are single points on those structures. optB88-vdW is close kin to rev-vdW-DF2, so their agreement shows little. RPBE has no dispersion, so it binds large fragments too weakly, to the slab and to each other. A star marks what is adsorbed. Energies are electronic, with no zero-point energy unless they say so. PET-MAD ran with D3 dispersion. A covered cell keeps its whole layer, and no barrier to getting through that is counted. Against 15 barriers of small molecules on Ru, Rh, Ir and NiAl, derived from measurements (three are those of functionals that match molecular beams, one of them RPBE), the mean absolute error was 0.41 eV (46% of the mean size) in rev-vdW-DF2, 0.50 (55%) in r²SCAN+rVV10, 0.35 (39%) in optB88-vdW and 0.16 (18%) in RPBE. On average rev-vdW-DF2 put the 7 from the gas 0.56 eV (77%) too low, the 5 splittings on the surface 0.29 eV (31%) too low and the 3 recombinations 0.28 eV (22%) too high. In rev-vdW-DF2, 29 differences between them of over 0.2 eV (0.87 on average) were 58% off, and 86% had the right sign. So rev-vdW-DF2 missed our pass mark (0.2 eV and 25%, with differences under 50% off and 85% right in sign). RPBE met it. Trends between faces are barely tested. No measured case had a halogen, a precursor or a large ligand, or was on Mo or a silicide. That check is of clean faces. Among spectators only two values were checked, water's binding among O on Ru and CO's barrier to burning among O on Rh (with 0.44 of a layer, against the measured 0.5), and the mean absolute error was 0.18 eV (20% of the mean size) in rev-vdW-DF2, 0.33 (37%) in r²SCAN+rVV10, 0.18 (21%) in optB88-vdW and 0.27 (30%) in RPBE. These are too few for a pass."], "members": [{"member": "none", "rev-vdW-DF2": 0.98, "r²SCAN+rVV10": 1.0, "optB88-vdW": 0.94, "RPBE": 0.83}, {"member": "Cl*, 6 in the cell, or 3.8 a nm²", "note": "The Rh–C distance is already 2.84 Å in the minimum before this saddle, which is past what counts as a bond. Its own record lists doubts.", "rev-vdW-DF2": 1.06, "r²SCAN+rVV10": 1.13, "optB88-vdW": 1.01, "RPBE": 1.06}, {"member": "Si*, 24 in the cell, or 15.2 a nm²", "note": "Its own record lists doubts.", "rev-vdW-DF2": 1.04, "r²SCAN+rVV10": 1.19, "optB88-vdW": 1.13, "RPBE": 1.22}], "agreement": {"margin": 0.05, "all methods but RPBE": {"on_each_member's_sign": {"agree": 3, "disagree": 0}, "on_each_pair's_order": {"agree": 2, "disagree": 0, "too_close_to_tell": 1}}, "all methods": {"on_each_member's_sign": {"agree": 3, "disagree": 0}, "on_each_pair's_order": {"agree": 2, "disagree": 0, "too_close_to_tell": 1}}, "r²SCAN+rVV10 against rev-vdW-DF2": {"on_each_member's_sign": {"agree": 3, "disagree": 0}, "on_each_pair's_order": {"agree": 2, "disagree": 0, "too_close_to_tell": 1}, "mean_difference": 0.08, "mean_absolute_difference_as_percent_of_the_mean_size": 7.8, "mean_absolute_difference_in_changes_between_members_as_percent_of_their_mean_size": 162.5}, "optB88-vdW against rev-vdW-DF2": {"on_each_member's_sign": {"agree": 3, "disagree": 0}, "on_each_pair's_order": {"agree": 2, "disagree": 0, "too_close_to_tell": 1}, "mean_difference": 0.0, "mean_absolute_difference_as_percent_of_the_mean_size": 5.8, "mean_absolute_difference_in_changes_between_members_as_percent_of_their_mean_size": 175.0}, "RPBE against rev-vdW-DF2": {"on_each_member's_sign": {"agree": 3, "disagree": 0}, "on_each_pair's_order": {"agree": 2, "disagree": 0, "too_close_to_tell": 1}, "mean_difference": 0.01, "mean_absolute_difference_as_percent_of_the_mean_size": 10.7, "mean_absolute_difference_in_changes_between_members_as_percent_of_their_mean_size": 412.5}}}]}